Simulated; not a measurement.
{"formula": "CuInS2", "space_group": "I-42d", "property": "the electronic and static permittivities, Born charges and optical vibrations at Γ", "method": {"name": "a repeat of the dielectric response, starting from the crystal as relaxed in r²SCAN", "program": "VASP 6.6.1; our DFT code", "the_first_calculation_was_run_in": "r²SCAN", "as_run": ["The electronic permittivity wasn't repeated. In r²SCAN the least direct gap is only 0.36 eV, and under 1 eV VASP's response needs more k-points than we give it time for. The ions' part of the permittivity wasn't repeated."], "the_first_calculation_in_general": "Perturbation theory gives the electronic permittivity and, except in most magnets, the Born charges. Where it can't take the ground state's functional, another stands in. Harmonic vibrations give the ions' part. Against measurements, r²SCAN's electronic permittivity was typically 5% off (HSE06's 2%), at worst 31% high or 66% low, and the top frequency 3%. Across 120 crystals, r²SCAN's static permittivity was typically 4% off below 20, and 21% above. Our DFT code gives the electrons' response and force constants. A repeat uses VASP. Our own scripts take slopes where runs give only forces or Berry phases, impose symmetry and sum rules, find the modes, and apply Gonze and Lee's formulas."}, "caution": "Some of these results are doubtful; see the notes after them.", "structure": {"cell": {"a": 5.521, "c": 11.132}, "sites": [["Cu", "4a", 0, 0, 0], ["In", "4b", 0, 0, 0.5], ["S", "8d", 0.2217, 0.25, 0.125]], "relaxed_in": "r²SCAN", "starting_structure": "a measured one from the Crystallography Open Database"}, "values": {"lowest_optical_vibration_at_Γ_in_cm⁻¹": 73, "highest_vibration_at_Γ_without_the_longitudinal_shift_in_cm⁻¹": 319}, "notes_on_the_results": {"notes": ["The electronic permittivity wasn't repeated. In r²SCAN the least direct gap is only 0.36 eV, and under 1 eV VASP's response needs more k-points than we give it time for. The ions' part of the permittivity wasn't repeated.", "The Born charges weren't repeated either, so only the lowest and highest transverse frequencies count as repeated.", "VASP calculated the vibrations at Γ from displacements in r²SCAN, for the crystal as our DFT code relaxed it.", "Optical vibrations at Γ in cm⁻¹, each with the element that has the largest share of its kinetic energy: 73 (×2, 60% Cu), 80 (54% Cu), 87 (×2, 58% In), 93 (50% Cu), 137 (×2, 68% Cu), 154 (49% Cu), 229 (74% S), 239 (×2, 78% S), 279 (100% S), 286 (100% S), 291 (×2, 81% S), 310 (×2, 86% S), 316 (100% S), 318 (89% S), 319 (88% S). In a polar crystal these are the transverse frequencies."]}, "run_times": {"this_calculation": ["Our DFT code, r²SCAN DFPT Γ-point phonons with their ground state (8 atoms, 245 k-points): 2.3 min on 16 vCPUs (AMD EPYC)."]}}